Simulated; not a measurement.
{"formula": "Ni3Pt", "space_group": "Pm-3m", "property": "dilute substitutional solute", "of": {"solute": "S"}, "method": {"name": "r²SCAN supercell, relaxed in a fixed cell and corrected for its strain", "program": "dft", "known_error": "In pure non-magnetic metals, plain r²SCAN missed 22 measured heats of solution by 0.13 eV on average and up to 0.5, 32 changes of volume by 0.6 Å³ and up to 3.8, with transition metals' the worst, and 18 bindings with a vacancy by 0.07 eV and up to 0.2, and all three heats at saturation were 0.3 to 0.7 eV too high; no compound was checked; no magnet was checked in this functional."}, "notes": ["One atom of S took the place of one of Pt or Ni in a ferromagnetic supercell of 64 atoms that repeats every 10.2 Å, and the atoms were relaxed in the fixed cell. Each of two unlike sites was calculated.", "No site between the atoms was calculated. Each relaxation kept its starting symmetry, so a lower form with less would have been missed. Zero-point motion and the entropy of vibrations are left out.", "The values leave out spin–orbit coupling.", "The remaining notes are on the crystal's structure and ground state.", "r²SCAN can give a metal moments that are too large, or that the real one lacks, and can choose the wrong order."], "structure": {"cell": {"a": 3.623}, "sites": [["Ni", "3c", 0, 0.5, 0.5], ["Pt", "1a", 0, 0, 0]], "relaxed_in": "r²SCAN", "starting_structure": "a calculated one from the Materials Project"}, "values": {"replaces": "Pt", "heat_of_solution_from_its_element_eV": 0.43, "chemical_potential_of_the_replaced_atom_for_that_heat_from_its_element_eV": -0.36, "heat_of_solution_at_saturation_eV": 1.51, "change_of_volume_Å3_per_solute_atom": -1.8, "solute_moment_μB": 0.1}, "ground_state": {"method": "r²SCAN", "program": "dft", "energy_above_hull_meV_per_atom": 0, "magnetic_order": "ferromagnetic"}, "notes_on_the_results": {"notes": ["Its heat of solution on Pt is 0.43 eV, counted from orthorhombic S₈ (space group Fddd). That is for the growth of the host that favours the solute most, with a chemical potential, counted from the element at 0 K, of −0.36 eV for Pt, in equilibrium with elemental Ni. It would be 1.11 eV on Ni, in the growth that favours each. So those differences aren't site preferences. In a growth in which the host is poorest in Pt, the S prefers the site of Pt to that of Ni by 0.72 eV. In a growth in which the host is poorest in Ni, the S prefers the site of Pt to that of Ni by 0.53 eV. At saturation the heat on Pt is 1.51 eV, with chemical potentials, counted from the elements at 0 K, of −1.08 eV for S and −0.36 eV for Pt, in equilibrium with elemental Ni and solid Ni₃S₂ from the Materials Project. The higher that is, the less dissolves.", "Relaxing moves the nearest atoms: 12 Ni by 0.02 Å inwards on average. By the cell's stress and the host's bulk modulus, each atom of S would shrink the crystal by 1.8 Å³, or 15% of a mean atom's volume. The S has a moment of 0.11 μB, along the host's. It changes the crystal's net moment by −2.15 μB."]}, "run_times": {"this_property": ["Choice of a supercell: 4 s on 16 vCPUs (AMD EPYC).", "r²SCAN single point, 3 runs (4 atoms, 3,456 k-points, spin-polarised): 12 to 16 s each on 4 vCPUs (AMD EPYC), summing to 44 s.", "r²SCAN single point, 2 runs (64 atoms, 6×6×6 k-mesh, spin-polarised): 2.9 to 5.7 min each on 16 vCPUs (AMD EPYC).", "r²SCAN relaxation in a fixed cell, 4 runs (64 atoms, 3×3×3 k-mesh, spin-polarised): from 61 s (4 steps) to 2.5 min (5 steps) on 16 vCPUs (AMD EPYC), summing to 6.7 min.", "Together these used 4.2 vCPU-hours.", "Its runs, timed or not, include those on the perfect crystal, but not any shared ones behind its elements' energies and its competing phases."]}}